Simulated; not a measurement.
{"formula": "YCuOS", "space_group": "P4/nmm", "property": "Seebeck coefficient against doping and temperature", "of": {"carriers": "holes"}, "method": {"name": "Boltzmann equation at a constant relaxation time, on HSE06's bands with spin–orbit coupling, as our own script fitted them to its levels and r²SCAN's", "program": "The DFT code and BoltzTraP2 26.3.1", "known_error": "In our only tests with gaps over 1 eV in r²SCAN, on three oxides and TiCoSb, whose gaps reach 2.2 eV, it fell short of all 14 measured coefficients, typically by a third. Our checks add no k-points between the lines that a note describes, so a value can occasionally be off by several times what they show, above all where many bands cross near an edge, as in a supercell."}, "notes": ["Each mass is that of one parabolic band with as many holes and the same conductivity or Seebeck coefficient.", "The values without an axis are for grains of all orientations side by side.", "While one sign of carrier conducts, the coefficient depends on how the relaxation time changes with energy, and not on its length. The second set of values has scattering in proportion to the density of states, which in doped crystals missed measurements by more, nearly always falling short, and sometimes had the wrong sign.", "Doping only moves the Fermi level in the static crystal's bands, which is crude at 10²¹ per cm³. Phonon drag and polarons are left out, and whether the crystal can be so doped or so heated isn't calculated.", "The remaining notes are on the crystal's structure and ground state.", "r²SCAN puts Cu's and Ag's filled d levels too high, so such a compound's gap is typically 0.6 to 1.1 eV too narrow, and can close."], "caution": "Some of these results are doubtful; see the notes after them.", "structure": {"origin_choice": 2, "cell": {"a": 3.809, "c": 8.348}, "sites": [["Y", "2c", 0.25, 0.25, 0.3636], ["Cu", "2a", 0.75, 0.25, 0], ["O", "2b", 0.75, 0.25, 0.5], ["S", "2c", 0.25, 0.25, 0.8262]], "relaxed_in": "r²SCAN", "starting_structure": "a calculated one from the Open Quantum Materials Database"}, "values": {"net_doping_per_cm3": [1e+18, 1e+19, 1e+20, 1e+21], "seebeck_coefficient_microvolt_per_K": {"300 K": [603, 406, 215, 71], "600 K": [696, 498, 303, 127], "900 K": [748, 550, 353, 167]}, "seebeck_coefficient_with_scattering_by_density_of_states_microvolt_per_K": {"300 K": [545, 348, 159, 36], "600 K": [640, 442, 247, 89], "900 K": [699, 501, 305, 129]}, "seebeck_coefficient_by_axis_microvolt_per_K": {"a": {"300 K": [606, 408, 218, 74], "600 K": [700, 502, 306, 129], "900 K": [750, 551, 354, 167]}, "c": {"300 K": [581, 383, 189, 27], "600 K": [661, 463, 267, 101], "900 K": [732, 534, 338, 172]}}, "conductivity_over_relaxation_time_1e18_per_ohm_m_s": {"300 K": [0.028, 0.28, 2.7, 20], "600 K": [0.022, 0.22, 2.1, 18], "900 K": [0.018, 0.18, 1.8, 16]}, "conductivity_over_relaxation_time_by_axis_1e18_per_ohm_m_s": {"a": {"300 K": [0.038, 0.38, 3.7, 27], "600 K": [0.03, 0.3, 2.9, 25], "900 K": [0.025, 0.25, 2.5, 22]}, "c": {"300 K": [0.0092, 0.091, 0.84, 3.8], "600 K": [0.0055, 0.055, 0.52, 3.3], "900 K": [0.004, 0.04, 0.39, 3.1]}}, "fermi_level_below_the_valence_band_top_eV": {"300 K": [-0.12, -0.06, 0.01, 0.12], "600 K": [-0.3, -0.18, -0.05, 0.1], "900 K": [-0.5, -0.32, -0.14, 0.07]}, "conductivity_mass_in_electron_masses": {"300 K": [0.99, 1.0, 1.0, 1.4], "600 K": [1.3, 1.3, 1.3, 1.6], "900 K": [1.5, 1.5, 1.6, 1.8]}, "seebeck_mass_in_electron_masses": {"300 K": [2.3, 2.3, 2.4, 2.4], "600 K": [2.4, 2.4, 2.4, 2.4], "900 K": [2.4, 2.4, 2.4, 2.4]}, "highest_power_factor_over_relaxation_time_1e10_W_per_m_K2_s": {"300 K": 14, "600 K": 30, "900 K": 44}, "doping_at_that_power_factor_per_cm3": {"300 K": 2e+20, "600 K": 6e+20, "900 K": 1e+21}, "seebeck_coefficient_at_that_power_factor_microvolt_per_K": {"300 K": 150, "600 K": 164, "900 K": 167}, "gap_of_these_bands_eV": 2.72}, "ground_state": {"method": "r²SCAN", "program": "dft", "energy_above_hull_meV_per_atom": 36, "magnetic_order": "none"}, "notes_on_the_results": {"notes": ["The bands are r²SCAN's, corrected by a fit to HSE06's own levels at 53 k-points. Near the edges the fit misses a point that is left out of it by about 3 meV, on average.", "The bands have a gap of 2.72 eV, against a gap of 1.94 eV in r²SCAN with spin–orbit coupling.", "Within 0.3 eV of their top, the valence bands have maxima at Γ (one valley, shared by 2 bands).", "The sums count the calculated bands' states within 1.2 eV of the band edges, with BoltzTraP2's limit on the Fermi function's argument (fd._FD_XMAX) set to 60. For the second set, our script finds the mean squared velocity at each energy in bins of 0.005 meV, on up to eight randomly shifted k-meshes.", "BoltzTraP2 interpolated the bands from 359 k-points that symmetry leaves distinct, and misses further points near the edges by about 1 meV. The crystal's lattice planes lie up to 8.3 Å apart, so each k-point near a band edge was put on a line of 12 across the zone, at right angles to those planes. As a check, the sums were repeated with lines of half as many, and with a Fourier series that is smoother from one line to the next, each time with other random shifts. That changes the given tables of Seebeck coefficients and conductivities by 1% or less, with a coefficient's size taken as at least 86 μV/K and at most 500.", "The highest power factor is sought among the dopings of 10¹⁷ to 10²¹ per cm³ that give the coefficient the carriers' own sign, and leave the Fermi level within 0.5 eV of the gap. At 900 K it is still rising at one of those limits."]}, "run_times": {"this_property": ["r²SCAN+SOC single point with band energies, 3 runs (8 atoms, 72 k-points): from 6 s (bands at 40 k-points) to 16 s (bands at 49 k-points) on 16 vCPUs, summing to 34 s.", "r²SCAN+SOC single point with band energies, 3 runs (8 atoms, 72 k-points): from 13 s (bands at 10 k-points) to 34 s (bands at 25 k-points) on 4 vCPUs (Intel Xeon), summing to 73 s.", "Gaussian-process model of a hybrid's correction to the bands, 3 runs: 1 s each on 4 vCPUs (Intel Xeon), summing to 3 s.", "HSE06+SOC single point with band energies, 2 runs (8 atoms, 36 k-points, light settings): 30 s (bands at 24 k-points) and 34 s (bands at 19 k-points) on 16 vCPUs (AMD EPYC).", "r²SCAN+SOC single point with band energies, 2 runs (8 atoms, 72 k-points): 12 s (bands at 106 k-points) and 13 s (bands at 105 k-points) on 16 vCPUs (Intel Xeon).", "BoltzTraP2, band interpolation and Boltzmann transport, 3 runs (8 atoms, 7 bands): from 10 s to 22 s (both of those: 359 irreducible k-points) on 4 vCPUs (AMD EPYC), summing to 43 s.", "BoltzTraP2, band interpolation and search for valleys (8 atoms, 7 bands, 154 irreducible k-points): 3 s on 4 vCPUs (AMD EPYC).", "Together these used 41 vCPU-minutes."]}}